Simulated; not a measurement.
{"formula": "Y5Cu2Al", "space_group": "I4/mcm", "property": "electric field gradients and quadrupole couplings", "method": {"name": "r²SCAN", "program": "dft", "known_error": "In our tests on 74 crystals, none a known magnet or with a U, 83 quadrupole couplings lay typically 10% from the measured ones, but small ones can be far off, and in four salts with nearly degenerate d orbitals Fe's Mössbauer splittings were mostly 1.6 to 3 times too large."}, "notes": ["The gradients are for atoms at rest. Vzz is the tensor's principal value of largest size. A coupling is the size of eQVzz/h, for the isotope's tabulated quadrupole moment Q (Stone, IAEA, INDC(NDS)-0833, 2021). A site's number counts its element's sites in the structure's order.", "The gradients are those of the magnetic state, whose order, uneven filling of the orbitals or slight distortion can give a site a gradient or an asymmetry that the structure's symmetry forbids. Where it makes a site's atoms differ, the largest is given. An NQR line leaves out the hyperfine field of that order, which would split it."], "caution": "Some of these results are doubtful; see the notes after them.", "structure": {"cell": {"a": 7.796, "c": 13.132}, "sites": [["Y", "4c", 0, 0, 0], ["Y", "16l", 0.1607, 0.6607, 0.1431], ["Cu", "8h", 0.3756, 0.8756, 0], ["Al", "4a", 0, 0, 0.25]], "relaxed_in": "r²SCAN", "starting_structure": "a calculated one from the Alexandria database"}, "values": {"sites": {"Y1": {"Vzz_1e21_V_per_m2": -1.27, "asymmetry": 0.0}, "Y2": {"Vzz_1e21_V_per_m2": 2.55, "asymmetry": 0.8}, "Cu": {"Vzz_1e21_V_per_m2": -3.4, "asymmetry": 0.52, "Vzz_axis": "at right angles to c (towards a neighbouring Cu)", "isotope": "63Cu", "quadrupole_coupling_size_MHz": 18.1, "highest_NQR_line_MHz": 9.44}, "Al": {"Vzz_1e21_V_per_m2": -0.67, "asymmetry": 0.0, "isotope": "27Al", "quadrupole_coupling_size_MHz": 2.37, "highest_NQR_line_MHz": 0.711}}}, "ground_state": {"method": "r²SCAN", "program": "dft", "energy_above_hull_meV_per_atom": 25, "magnetic_order": "ferromagnetic", "kind_of_order_is_decided_in_this_method": false}, "notes_on_the_results": {"notes": ["By Löwdin's projections, Cu's d orbitals hold 9.68 electrons, and dxy + dx²−y² − (dxz + dyz)/2 − dz² is 0.00, with z along the axis of Vzz. These counts move charge from anions to cations, so they compare only between sites with like neighbours, and to about 0.03 electron. A positive imbalance makes Vzz more positive, but uneven p orbitals, which aren't counted, often outweigh it.", "At Y1, Y2 and Al, a coarser mesh of k-points may change the gradient by up to a quarter, or by 0.04 × 10²¹ V/m² where it is small.", "Where the asymmetry is near 1, Vzz's sign and axis say little.", "The remaining notes are on the crystal's structure and ground state.", "The magnetic order is undecided, since a rougher run with opposed spins, which are slight within the atomic spheres, ended near or below parallel spins and wasn't followed up. DFT often gives a metal weak moments that the real one lacks, so this one's may not be real."]}, "run_times": {"this_property": ["r²SCAN single point with electric field gradients, 2 runs (16 atoms, spin-polarised): 46 s (245 k-points) and 70 s (8×8×8 k-mesh) on 16 vCPUs (AMD EPYC).", "r²SCAN single point (16 atoms, 245 k-points, spin-polarised): 52 s on 16 vCPUs (AMD EPYC).", "Together these used 45 vCPU-minutes."]}}